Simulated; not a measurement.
{"material": "Cmcm ScGe(111) on P6₃/mmc TiSe(10-10)", "family": "joints between two conductors", "design": {"substrate": "TiSe", "film": "ScGe", "fit": 1}, "method": "One abrupt interface between two stoichiometric slabs in vacuum, at 0 K, with the film strained to the substrate. Indices are on the axes of each space group's standard setting. Each crystal was relaxed beforehand in r²SCAN+rVV10 in VASP. The learned potential PET-MAD ranked its faces and endings, and with D3 chose the arrangement, and but for magnetic metals and some other magnets set the film's thinning and inner displacements and each slab's far face, which DFT holds as they are. r²SCAN+rVV10 in our DFT code (PAW, 480 eV, dipole correction) relaxed up to 6 Å on each side of the interface, and the same atoms of each slab alone, for up to three pairs of endings. The values are those of the pair with the highest work of separation less the cost of its two cuts, which is the potential's less what the bare slabs gain in DFT.", "check_against_measurements": {"summary": "The works were compared with published values for 30 pairs. The 6 pairs of solid elements, whose values rest on estimated surface energies, were 0.27 J/m² off (root mean square), but the 24 of a metal on a carbide, nitride or boride, mostly measured as liquid drops and then raised by 28% (the median by which the solid metals' calculated surface energies exceed their liquids' measured surface tensions), were 1.3 J/m² too high on average, and their differences hardly beat predicting none (1.15 against 1.26 J/m²). The work functions of 41 faces, nearly all of elements, were 0.31 eV off, and 0.11 eV too low on average. Works between other compounds, and the distance, are unchecked. About a fifth of the library was added after this comparison: most of its magnets, ordered alloys and semimetals, every crystal of over 24 atoms, and those with Pr, Nd or a noble gas.", "properties": {"work of separation": {"bar": "missed, with an error in a change of 1.18 J/m², against a bar of 0.45 and 1.44 for predicting no change", "least_change_taken_as_resolved": "1.45 J/m²"}, "contact potential": {"bar": "missed, with an error in a change of 0.41 eV, against a bar of 0.30 and 0.82 for predicting no change", "least_change_taken_as_resolved": "0.45 eV"}}}, "warnings": ["Nothing tests how far the two crystals would react in time, or whether this interface could be grown. Other faces, endings or oxygen contents can give very different values."], "caution": "Some of these results are doubtful; see the notes after them.", "substrate": {"formula": "TiSe", "space_group": "P6_3/mmc", "lattice_lengths_A": [3.415, 3.415, 6.753], "face": "(10-10)", "cells_in_the_ending": 1, "outer_planes_before_relaxing": "Se, Ti₂ at 1.0 Å, Se at 2.0 Å, Se at 3.0 Å", "on_the_relaxed_bare_face": "each element's outermost atom lies at a depth of 0.0 Å for Se and 1.3 Å for Ti", "bare_work_function_eV": 3.94}, "film": {"formula": "ScGe", "space_group": "Cmcm", "lattice_lengths_A": [4.009, 10.064, 3.758], "face": "(111)", "cells_in_the_ending": 1, "outer_planes_before_relaxing": "ScGe, ScGe at 0.8 Å, ScGe at 2.7 Å", "on_the_relaxed_bare_face": "each element's outermost atom lies at a depth of 0.0 Å for Ge and 0.3 Å for Sc", "note": "The lattice lengths are the unstrained crystal's, and the bare levels the strained film's.", "bare_work_function_eV": 4.15}, "fit": "3 cells of ScGe(111) on 4 of TiSe(10-10), with [11-2] along [1-210], in 92.2 Å² and 124 atoms; the film is strained by +4.3% and +2.8% in the plane and −1.2% along its normal", "values": {"work_of_separation_J_per_m2": 1.23, "shortest_distance_across_A": 2.49, "contact_potential_eV": 0.21}, "standard_errors": {}, "definitions": {"work_of_separation_J_per_m2": "The energy to part the interface into two relaxed slabs, with the film still strained.", "shortest_distance_across_A": "The shortest distance between an atom of the substrate and one of the film.", "contact_potential_eV": "The film's work function less the substrate's, on the bare faces that join."}, "search": ["the learned potential PET-MAD, with D3's dispersion, relaxed 32 placings, and has a work of separation of 1.30 J/m² for this one", "TiSe ends, before relaxing and in one cell of its face, in Se, Ti₂ at 1.0 Å, Se at 2.0 Å, Se at 3.0 Å", "ScGe ends, before relaxing and in one cell of its face, in ScGe, ScGe at 0.8 Å, ScGe at 2.7 Å"], "other_endings": [], "bonding": "shortest distance across 2.49 Å (Sc–Se, the film's atom first); contacts within 1.17 times their covalent radii and 0.7 Å of both atoms' shortest: Sc–Se 5.4 per nm² at 2.49–3.03 Å, Ge–Ti 6.5 per nm² at 2.74–2.99 Å, Ge–Se 1.1 per nm² at 2.74 Å, Sc–Ti 2.2 per nm² at 3.48–3.66 Å", "structure": {"cell_A": [[-6.829, 0.0, 0.0], [-3.415, -13.506, 0.0], [0.0, 0.0, 38.4]], "symbols": "Se Ti Ti Se Se Ti Ti Se Se Ti Ti Se Se Ti Ti Se Se Ti Ti Se Se Ti Ti Se Se Ti Ti Se Se Ti Ti Se Se Ti Ti Se Se Ti Ti Se Se Ti Ti Se Se Ti Ti Se Se Ti Ti Se Se Ti Ti Se Se Ti Ti Se Se Ti Ti Se Ge Sc Sc Ge Ge Sc Sc Ge Ge Sc Sc Ge Ge Sc Sc Ge Ge Sc Sc Ge Ge Sc Sc Ge Ge Sc Sc Ge Ge Sc Sc Ge Ge Sc Sc Ge Ge Sc Sc Ge Ge Sc Sc Ge Ge Sc Sc Ge Ge Sc Sc Ge Ge Sc Sc Ge Ge Sc Sc Ge", "substrate_atoms": 64, "positions_from_the_learned_potential_A": [[-6.83, -5.07, 7.27], [-5.12, -6.56, 8.55], [-5.12, -3.57, 8.54], [-3.42, -1.69, 9.13], [-5.13, -5.06, 10.46], [-3.42, -6.8, 11.25], [-3.42, -3.34, 11.25], [-5.12, -1.69, 12.26], [-6.83, -5.05, 13.24], [-5.1, -6.75, 14.15], [-5.06, -3.39, 14.22], [-3.42, -1.65, 15.18], [-5.1, -5.13, 16.12], [-6.83, -6.65, 17.15], [-6.61, -3.45, 17.18], [-5.16, -1.56, 18.1], [-3.42, -5.07, 7.27], [-1.71, -6.56, 8.55], [-1.71, -3.57, 8.54], [-6.83, -1.69, 9.13], [-1.71, -5.06, 10.46], [-6.83, -6.8, 11.25], [-6.83, -3.34, 11.25], [-1.71, -1.69, 12.26], [-3.42, -5.08, 13.21], [-1.73, -6.71, 14.2], [-1.78, -3.4, 14.15], [-6.82, -1.8, 15.15], [-1.71, -5.01, 16.19], [-3.38, -6.67, 17.19], [-3.6, -3.39, 17.11], [-1.68, -1.99, 17.92], [-6.83, -11.82, 7.27], [-5.12, -13.31, 8.55], [-5.12, -10.33, 8.54], [-3.42, -8.44, 9.13], [-5.13, -11.82, 10.46], [-6.83, -0.04, 11.25], [-3.42, -10.09, 11.25], [-5.12, -8.44, 12.26], [-6.83, -11.85, 13.31], [-5.04, -13.47, 14.38], [-5.18, -10.12, 14.26], [-3.39, -8.42, 15.21], [-5.11, -11.68, 16.34], [-3.17, -0.07, 17.21], [-7.0, -10.04, 17.05], [-5.14, -8.46, 17.88], [-3.42, -11.82, 7.27], [-8.54, -13.31, 8.55], [-8.54, -10.33, 8.54], [-6.83, -8.44, 9.13], [-8.54, -11.82, 10.46], [-3.42, -0.04, 11.25], [-6.83, -10.09, 11.25], [-8.54, -8.44, 12.26], [-3.42, -11.76, 13.3], [-8.63, -13.5, 14.25], [-8.48, -10.16, 14.38], [-6.85, -8.36, 15.17], [-8.53, -11.95, 16.38], [-0.21, -0.1, 16.98], [-3.21, -10.07, 17.21], [-8.49, -8.22, 18.13], [-5.16, -7.4, 31.13], [-6.52, -4.79, 30.82], [-6.48, -10.06, 30.37], [-7.68, -7.46, 30.42], [-7.42, -5.66, 28.44], [-5.33, -7.6, 28.34], [-8.61, -8.45, 27.79], [-6.56, -10.42, 27.65], [-6.23, -8.5, 25.88], [-7.56, -5.97, 25.74], [-4.01, -6.84, 25.17], [-8.75, -8.8, 25.03], [-8.41, -6.83, 23.24], [-6.38, -8.82, 23.13], [-6.28, -5.18, 22.46], [-4.13, -7.05, 22.53], [-7.35, -9.82, 20.61], [-1.83, -7.05, 20.5], [-5.15, -7.69, 20.25], [-6.48, -5.18, 19.49], [-1.75, -2.9, 31.13], [-3.1, -0.29, 30.82], [-3.06, -5.56, 30.37], [-4.26, -2.95, 30.42], [-4.01, -1.16, 28.44], [-1.92, -3.09, 28.34], [-5.2, -3.95, 27.79], [-3.14, -5.92, 27.65], [-2.81, -4.0, 25.88], [-4.14, -1.47, 25.74], [-0.59, -2.34, 25.17], [-5.34, -4.3, 25.03], [-4.98, -2.42, 23.23], [-2.92, -4.37, 23.08], [-2.81, -0.7, 22.6], [-0.71, -2.61, 22.5], [-3.77, -5.07, 19.5], [-5.14, -2.64, 20.47], [-1.69, -3.33, 20.11], [-2.92, -0.58, 19.95], [-8.58, -11.9, 31.13], [-3.1, -9.3, 30.82], [-6.48, -1.06, 30.37], [-4.26, -11.96, 30.42], [-4.01, -10.16, 28.44], [-8.74, -12.1, 28.34], [-5.2, -12.95, 27.79], [-6.56, -1.42, 27.65], [-9.64, -13.01, 25.88], [-4.14, -10.47, 25.74], [-7.42, -11.34, 25.17], [-5.34, -13.31, 25.03], [-5.05, -11.38, 23.24], [-9.72, -13.33, 23.15], [-2.87, -9.64, 22.56], [-7.58, -11.62, 22.43], [-0.43, -0.63, 20.69], [-5.16, -11.64, 20.47], [-8.54, -12.44, 19.83], [-3.07, -10.0, 19.91]], "relaxed_positions_A": [[-6.83, -5.07, 7.27], [-5.12, -6.56, 8.55], [-5.12, -3.57, 8.54], [-3.42, -1.69, 9.13], [-5.13, -5.06, 10.46], [-3.42, -6.8, 11.25], [-3.42, -3.34, 11.25], [-5.12, -1.69, 12.26], [-6.84, -5.03, 13.26], [-5.13, -6.74, 14.2], [-5.04, -3.39, 14.32], [-3.43, -1.63, 15.2], [-5.11, -5.14, 16.17], [-6.86, -6.67, 17.16], [-6.56, -3.44, 17.28], [-5.16, -1.48, 18.16], [-3.42, -5.07, 7.27], [-1.71, -6.56, 8.55], [-1.71, -3.57, 8.54], [-6.83, -1.69, 9.13], [-1.71, -5.06, 10.46], [-6.83, -6.8, 11.25], [-6.83, -3.34, 11.25], [-1.71, -1.69, 12.26], [-3.43, -5.08, 13.24], [-1.72, -6.7, 14.28], [-1.81, -3.38, 14.19], [-6.83, -1.8, 15.19], [-1.72, -4.97, 16.23], [-3.39, -6.68, 17.23], [-3.67, -3.37, 17.13], [-1.7, -2.05, 17.96], [-6.83, -11.82, 7.27], [-5.12, -13.31, 8.55], [-5.12, -10.33, 8.54], [-3.42, -8.44, 9.13], [-5.13, -11.82, 10.46], [-6.83, -0.04, 11.25], [-3.42, -10.09, 11.25], [-5.12, -8.44, 12.26], [-6.84, -11.86, 13.33], [-5.01, -13.47, 14.45], [-5.2, -10.12, 14.31], [-3.4, -8.41, 15.21], [-5.12, -11.67, 16.38], [-3.13, -0.08, 17.26], [-7.03, -10.02, 17.07], [-5.14, -8.47, 17.91], [-3.42, -11.82, 7.27], [-8.54, -13.31, 8.55], [-8.54, -10.33, 8.54], [-6.83, -8.44, 9.13], [-8.54, -11.82, 10.46], [-3.42, -0.04, 11.25], [-6.83, -10.09, 11.25], [-8.54, -8.44, 12.26], [-3.42, -11.75, 13.32], [-8.66, -13.49, 14.3], [-8.48, -10.18, 14.5], [-6.85, -8.36, 15.18], [-8.54, -11.97, 16.45], [-0.26, -0.12, 17.05], [-3.2, -10.05, 17.22], [-8.51, -8.23, 18.17], [-5.13, -7.43, 31.2], [-6.48, -4.82, 30.88], [-6.44, -10.09, 30.44], [-7.65, -7.48, 30.49], [-7.39, -5.69, 28.5], [-5.3, -7.62, 28.41], [-8.58, -8.48, 27.86], [-6.52, -10.45, 27.72], [-6.19, -8.53, 25.94], [-7.52, -6.0, 25.81], [-3.97, -6.87, 25.23], [-8.72, -8.83, 25.1], [-8.38, -6.87, 23.3], [-6.37, -8.86, 23.17], [-6.26, -5.2, 22.52], [-4.11, -7.08, 22.58], [-7.34, -9.86, 20.62], [-1.8, -7.06, 20.57], [-5.11, -7.76, 20.3], [-6.46, -5.22, 19.57], [-1.71, -2.93, 31.2], [-3.07, -0.32, 30.88], [-3.03, -5.59, 30.44], [-4.23, -2.98, 30.49], [-3.97, -1.19, 28.5], [-1.88, -3.12, 28.41], [-5.17, -3.98, 27.86], [-3.11, -5.95, 27.72], [-2.78, -4.03, 25.94], [-4.11, -1.49, 25.81], [-0.56, -2.36, 25.23], [-5.31, -4.33, 25.1], [-4.97, -2.44, 23.29], [-2.92, -4.4, 23.13], [-2.8, -0.72, 22.66], [-0.72, -2.67, 22.57], [-3.79, -5.08, 19.58], [-5.15, -2.68, 20.51], [-1.66, -3.39, 20.16], [-2.88, -0.65, 20.0], [-8.54, -11.93, 31.2], [-3.07, -9.32, 30.88], [-6.44, -1.09, 30.44], [-4.23, -11.99, 30.49], [-3.97, -10.19, 28.5], [-8.71, -12.13, 28.41], [-5.17, -12.98, 27.86], [-6.52, -1.45, 27.72], [-9.61, -13.03, 25.94], [-4.11, -10.5, 25.81], [-7.39, -11.37, 25.23], [-5.31, -13.33, 25.1], [-5.02, -11.39, 23.31], [-9.73, -13.35, 23.21], [-2.87, -9.66, 22.59], [-7.57, -11.66, 22.48], [-0.42, -0.68, 20.76], [-5.16, -11.69, 20.55], [-8.51, -12.52, 19.92], [-3.05, -10.08, 19.95]], "largest_force_eV_per_A": 0.031}, "notes_on_the_results": {"warnings": ["The calculated cell of TiSe differs in shape from its measured one by over 5%, so the fit and the strains may not be the real crystal's."]}, "run_times": ["structure search with the learned potential PET-MAD and D3 (124 atoms): 178 s on 16 vCPUs (AMD EPYC).", "r²SCAN+rVV10 relaxation of a slab in our DFT code, 3 runs (60 to 124 atoms): 147 to 809 s each on 16 vCPUs (Intel Xeon).", "r²SCAN+rVV10 single point of a slab in our DFT code (124 atoms): 433 s on 60 vCPUs (Intel Xeon).", "r²SCAN+rVV10 single point of a slab in our DFT code, 2 runs (60 to 64 atoms): 91 to 384 s each on 16 vCPUs (Intel Xeon)."]}